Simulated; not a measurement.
{"formula": "Rh5B2", "space_group": "C2/c", "property": "relaxed structure and formation energy", "method": {"name": "r²SCAN", "program": "dft", "known_error": "On alloys and other crystals with few anions or none in our tests, it missed measured formation enthalpies by 0.05 eV per atom and volumes by 1.5% on average. Its competing phases and elements may have used any of our builds. Put on one zero, their energies agreed within 0.13 meV per atom in nine of ten, but about one magnetic run in fifty ended in another state."}, "notes": ["A learned potential took the relaxation's first steps, and DFT finished it. No distortion of lower symmetry was looked for, except any that an order of spins or orbitals brings, so the crystal may be unstable against one.", "The hull is built from a list of measured and predicted phases of these elements, in the same method. Most of those were relaxed by a learned potential and then loosely by DFT, which in a few left the potential's cell as it was.", "In our tests the cohesive energies of 22 transition metals missed by 0.4 eV per atom on average, and a compound carries its elements' errors in proportion.", "The states at the Fermi level are averaged over about 0.1 eV.", "A label such as Rh1 counts that element's sites, in the structure's order.", "The formation energy is relative to fcc Rh and α-rhombohedral B.", "Our list of phases has no other structure of this formula, so none was compared."], "values": {"formation_energy_eV_per_atom": -0.234, "energy_above_hull_meV_per_atom": 36, "cohesive_energy_eV_per_atom": 5.89, "band_gap_eV": 0.0, "states_at_fermi_level_per_eV_per_atom": 0.98, "unenhanced_sommerfeld_coefficient_mJ_per_K2_per_mol_of_atoms": 2.3, "density_g_per_cm3": 10.91, "volume_Å3_per_atom": 11.66, "magnetic_order": "none", "dimensions_of_bonding": 3, "is_polar": false, "nearest_neighbours_Å": {"Rh–B": 2.14}, "neighbours": {"Rh1": "4 B (2 at 2.18 and 2 at 2.23 Å) and 10 Rh at 2.67 to 2.91 Å", "Rh2": "4 B (2 at 2.14, 1 at 2.75 and 1 at 3.05 Å, the nearest two 139° apart) and 12 Rh at 2.71 to 3.12 Å", "Rh3": "3 B (1 at 2.14, 1 at 2.16 and 1 at 2.44 Å, the nearest two 102° apart) and 11 Rh at 2.67 to 3.12 Å", "B": "8 Rh (7 at 2.14 to 2.44 and 1 at 2.75 Å)"}, "lowest_mixture_of_other_formulas": [{"formula": "Rh2B", "space_group": "P2_1/m", "share_of_atoms": 0.857, "formation_energy_eV_per_atom": -0.316, "structure_is_from": "our own calculations"}, {"formula": "Rh", "share_of_atoms": 0.143}], "energy_above_that_mixture_meV_per_atom": 36}, "structure": {"cell": {"a": 12.402, "b": 4.891, "c": 5.424, "beta": 97.07}, "sites": [["Rh", "4e", 0, 0.0784, 0.25], ["Rh", "8f", 0.0952, 0.4, 0.9181], ["Rh", "8f", 0.2171, 0.0626, 0.3113], ["B", "8f", 0.1115, 0.1992, 0.5743]], "relaxed_in": "r²SCAN", "before_relaxation": {"source": "a calculated one from the Alexandria database", "space_group": "C2/c", "cell": {"a": 12.574, "b": 4.912, "c": 5.48, "beta": 97.05}, "sites": [["Rh", "4e", 0, 0.0784, 0.25], ["Rh", "8f", 0.0959, 0.4021, 0.917], ["Rh", "8f", 0.2158, 0.066, 0.3103], ["B", "8f", 0.1114, 0.1969, 0.5752]]}}, "notes_on_the_results": {"notes": ["The relaxed crystal is itself among the listed phases, one from Alexandria.", "No lower state came from starting with parallel or opposed spins."]}, "run_times": {"relaxation_and_ground_state": ["The learned potential PET-MAD, first guess at the structure, which DFT may not use (14 atoms): 13 s on 4 vCPUs (AMD EPYC).", "r²SCAN single point, 13 runs (14 atoms): from 9 s (192 k-points, light settings) to 60 s (192 k-points, spin-polarised, light settings) on 4 vCPUs, summing to 6.9 min.", "r²SCAN single point, 5 runs (14 atoms, 192 k-points, spin-polarised, light settings): 9 to 13 s each on 16 vCPUs (AMD EPYC), summing to 57 s.", "r²SCAN relaxation (14 atoms, 240 k-points, 8 steps): 59 s on 4 vCPUs (Intel Xeon Platinum 8488C).", "r²SCAN single point with band energies (14 atoms, 288 k-points, bands at 404 k-points): 17 s on 16 vCPUs (AMD EPYC).", "Together these used 52 vCPU-minutes."]}}